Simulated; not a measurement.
{"formula": "AgZnPO4", "space_group": "P2_1/c", "property": "point defect", "of": {"defect": "Ho on Ag's site"}, "method": {"name": "r²SCAN supercell at one k-point, searched from several starting structures in PBEsol, corrected for its size, and set against HSE06's band edges, with the 4f electrons of Ho held in the core, as many as Ho³⁺ has", "program": "VASP 6.6.1, with our DFT code for the band edges and the permittivity, and pydefect 0.10.1 for the correction", "known_error": "This sort of defect wasn't checked systematically, but donors' levels deeper than 0.1 eV were 0.4 eV from measured ones on average, and anion vacancies' 0.6 eV; any level at which the 4f shell of Ho gains or loses an electron is missing, and so is any charge that needs one; formation energies were 0.5 eV off for Schottky and Frenkel pairs, nearly all in halides, and a like calculation of neutral oxygen vacancies was 0.8 eV off."}, "notes": ["Charges from +2 to 0 were calculated, in a supercell of 112 atoms whose images lie 12.5 Å apart. There, at one mean-value k-point, away from Γ, VASP relaxed ten defect structures with PBEsol, and then, with r²SCAN, the best at each charge that the defect held. A relaxation stops, often at its first step in the second functional, once it is predicted to gain under 4 meV more in the first or 8 meV in the second, and that gain is counted. One that runs out of steps may have up to 50 meV left. The size correction (after Kumagai and Oba) uses a static permittivity of 5.9 to 7.4 by axis.", "The 4f electrons of Ho are held in the core, so any band edge, level or trapping that they would bring is left out.", "O₂ is taken as no richer than at 1000 K and 1 bar, and all else is at 0 K.", "The remaining notes are on the crystal's structure and ground state.", "r²SCAN puts Cu's and Ag's filled d levels too high, so such a compound's gap is typically 0.8 to 1.5 eV too narrow, and can close."], "caution": "Some of these results are doubtful; see the notes after them.", "structure": {"cell": {"a": 5.119, "b": 10.447, "c": 8.871, "beta": 124.08}, "sites": [["Ag", "4e", 0.1705, 0.1058, 0.4843], ["Zn", "4e", 0.3429, 0.6579, 0.5262], ["P", "4e", 0.3853, 0.1059, 0.2066], ["O", "4e", 0.0709, 0.1221, 0.1905], ["O", "4e", 0.3509, 0.671, 0.1155], ["O", "4e", 0.351, 0.1645, 0.0377], ["O", "4e", 0.4771, 0.5371, 0.7237]], "relaxed_in": "r²SCAN", "starting_structure": "a measured one from the Crystallography Open Database"}, "values": {"host_band_gap_eV": 3.59, "stable_charges": [2, 1], "further_charges_may_be_stable": true, "transition_levels": [{"charges": "+2/+1", "above_valence_band_eV": null, "below_conduction_band_eV": null}], "formation_energy_with_fermi_level_at_valence_band_top_eV": {"+2": 0.01, "+1": null}, "formation_energy_with_fermi_level_in_mid_gap_eV": 3.6, "growth_for_these_energies": {"favours_the_defect": "most", "chemical_potentials_from_elements_at_0_K_eV": {"Ho": -9.93, "Ag": 0.0}, "in_equilibrium_with": ["elemental Ag", "solid Zn₃(PO₄)₂ from the Materials Project", "solid HoPO₄ from the Materials Project"]}}, "ground_state": {"method": "r²SCAN", "program": "our DFT code", "energy_above_hull_meV_per_atom": 0, "magnetic_order": "none"}, "notes_on_the_results": {"notes": ["Aligned by the mean electrostatic potential, HSE06's valence-band top lies 0.90 eV below r²SCAN's, and its conduction-band bottom 0.47 eV above r²SCAN's, whose gap is 2.22 eV with the supercell's settings. Unless it is said below, a deep level stays put while those edges move, so its depth changes by that edge's shift.", "The level (+2/+1) isn't settled: at a charge of +1, no state was found that holds its electron, but with a calculated band mass of 0.48 free-electron masses that would be bound too tightly for a hydrogen-like model. It isn't known whether the defect can turn negative.", "At a charge of +2, it has 6 O at 2.24 to 2.60 Å, where Ag had 4 O at 2.29 to 2.52 Å.", "These further numbers aren't settled. With a calculated band mass of 0.48 free-electron masses, a hydrogen-like model would bind the electron at a charge of +1 by roughly 0.56 eV, though it doesn't hold for so tight an orbit.", "Whether a charge more negative than +1 is stable isn't known, since that turns on an energy that this method can't give.", "These numbers aren't settled, and are only for information. With the Fermi level at the valence-band top, the formation energy came out at 3.35 eV or less at a charge of +1 and 6.80 eV or less at 0. A bound isn't a run's energy, but that of the next charge with a weakly bound carrier added.", "Only the nearest neighbours are listed, so longer bonds may be left out. HSE06 often makes so wide a gap too narrow, by a few tenths of an eV or, in the widest, by over 2 eV, so levels may lie further from one edge or both than is given, and one just inside the true gap may be missed. The edges' error also passes into the formation energies of charged states, and of those with a shallow or localised carrier.", "The remaining notes are on the crystal's structure and ground state.", "An estimate puts this formula's other structure higher. It rests on a stored DFT result in our DFT code's r²SCAN+rVV10, shifted by a fit to the scale of our DFT code's r²SCAN. Only the shift depends on a structure that a learned potential relaxed."]}, "run_times": {"this_property": ["Our DFT code, r²SCAN single point (28 atoms, 36 k-points): 16 s on 4 vCPUs (Intel Xeon Platinum 8488C).", "Our DFT code, HSE06 single point with band energies (28 atoms, 45 k-points, bands at 3 k-points): 7.2 min on 16 vCPUs (Intel Xeon).", "Our DFT code, r²SCAN single point with band energies (28 atoms, 72 k-points, bands at 4 k-points): 6 s on 16 vCPUs (AMD EPYC).", "Our DFT code, r²SCAN DFPT Γ-point phonons, permittivity and Born charges with their ground state (28 atoms, 54 k-points, further k-points of its own for the field's response): 3.5 min on 16 vCPUs (AMD EPYC).", "pydefect, finite-size charge corrections, 6 runs: 2 to 3 s each on 4 vCPUs (Intel Xeon), summing to 14 s.", "Its runs, timed or not, include those on the perfect crystal, and any on an element, but not those behind its hull of competing phases."]}}